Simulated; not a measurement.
{"formula": "CsNiAsF6", "space_group": "C2", "property": "electric field gradients and quadrupole couplings", "method": {"name": "r²SCAN+U (U = 2.4 eV on Ni)", "program": "our DFT code", "known_error": "In our tests on 74 crystals, none a known magnet or with a U, 83 quadrupole couplings lay typically 10% from the measured ones, but small ones can be far off, and in four salts with nearly degenerate d orbitals Fe's Mössbauer splittings were mostly 1.6 to 3 times too large."}, "notes": ["The gradients are for atoms at rest. Vzz is the tensor's principal value of largest size. A coupling is the size of eQVzz/h, for the isotope's tabulated quadrupole moment Q (Stone, IAEA, INDC(NDS)-0833, 2021). A site's number counts its element's sites in the structure's order.", "The gradient at Ni is less sure than the known error says. In our repeats of gradients over 0.3 × 10²¹ V/m² that passed our other checks, our DFT code's and VASP's sizes differed by over a quarter at 17 of 48 sites of Ni and 12 of 44 of Ir, against 4% of all others.", "The gradients are those of the magnetic state, whose order, uneven filling of the orbitals or slight distortion can give a site a gradient or an asymmetry that the structure's symmetry forbids. Where it makes a site's atoms differ, the largest is given. An NQR line leaves out the hyperfine field of that order, which would split it.", "The remaining notes are on the crystal's structure and ground state.", "In our tests on five chlorides and bromides, the gap in r²SCAN with a U was up to 1.5 eV too narrow. We have tested no fluoride, whose gap may be several eV too narrow.", "r²SCAN+U can choose the wrong magnetic order, or give one to a crystal that really has none."], "caution": "Some of these results are doubtful; see the notes after them.", "values": {"sites": {"Cs": {"Vzz_1e21_V_per_m2": -8.41, "asymmetry": 0.11, "isotope": "133Cs", "quadrupole_coupling_size_MHz": 0.698, "highest_NQR_line_MHz": 0.149}, "Ni": {"Vzz_1e21_V_per_m2": -8.45, "asymmetry": 0.08, "isotope": "61Ni", "quadrupole_coupling_size_MHz": 33.1, "highest_NQR_line_MHz": 16.6}, "As": {"Vzz_1e21_V_per_m2": -14.8, "asymmetry": 0.24, "Vzz_axis": "along b", "isotope": "75As", "quadrupole_coupling_size_MHz": 111, "highest_NQR_line_MHz": 56.1}, "F1": {"Vzz_1e21_V_per_m2": 13.9, "asymmetry": 0.37}, "F2": {"Vzz_1e21_V_per_m2": 8.03, "asymmetry": 0.72}, "F3": {"Vzz_1e21_V_per_m2": 6.44, "asymmetry": 0.85}}}, "structure": {"cell": {"a": 5.928, "b": 8.567, "c": 6.44, "beta": 92.85}, "sites": [["Cs", "2a", 0, 0, 0], ["Ni", "2b", 0, 0.6888, 0.5], ["As", "2b", 0, 0.3208, 0.5], ["F", "4c", 0.1195, 0.4853, 0.6556], ["F", "4c", 0.2188, 0.8333, 0.6622], ["F", "4c", 0.2809, 0.2009, 0.7138]], "relaxed_in": "r²SCAN+U (U = 2.4 eV on Ni)", "starting_structure": "a calculated one from the Alexandria database"}, "ground_state": {"method": "r²SCAN+U", "program": "our DFT code", "energy_above_hull_meV_per_atom": 124, "magnetic_order": "ferromagnetic", "kind_of_order_is_decided_in_this_method": false}, "notes_on_the_results": {"notes": ["By Löwdin's projections, As's p orbital along the axis of Vzz holds 0.64 electrons, and the two across it 0.51 each on average. These counts move charge from anions to cations, so they compare only between sites with like neighbours, and to about 0.03 electron. In our tests an imbalance of under 0.2 electron followed the gradient poorly.", "Where the asymmetry is near 1, Vzz's sign and axis say little.", "The remaining notes are on the crystal's structure and ground state.", "The magnetic order is undecided, since the lowest states are too close to rank with confidence.", "The gap depends on the order: in r²SCAN+U and on the same k-points, another state, with opposed spins and no net moment, has a gap that is 0.06 eV wider."]}, "run_times": {"this_property": ["Our DFT code, r²SCAN+U single point with electric field gradients (9 atoms, 240 k-points, spin-polarised): 26 s on 16 vCPUs (Intel Xeon).", "Our DFT code, r²SCAN+U single point (9 atoms, 240 k-points, spin-polarised): 40 s on 16 vCPUs (Intel Xeon).", "Together these used 18 vCPU-minutes."]}}